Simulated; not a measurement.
{"formula": "Zr2Nb2C3", "space_group": "C2/m", "property": "core-level binding energy in X-ray photoemission", "of": {"line": "Nb 3d5/2"}, "method": {"name": "HSE06 without the valence electrons' spin–orbit coupling, with a core electron lifted to the Fermi level on one atom in a supercell of 42 atoms, and the valence electrons relaxed (ΔSCF)", "program": "dft", "known_error": "In our tests without moments, this calculation in HSE06 put 15 measured lines of elements past Ti too low by 0.4 to 2.8 eV, so only differences between one element's crystals should be set against measurements."}, "notes": ["The energies are the calculation's own, with no measured line to set their scale. In the supercell, the DFT code's search for a lower state of the electrons was off. Satellites, vibrations and surfaces are left out."], "values": {"binding_energy_from_the_fermi_level_eV": 202.25, "counted_from": "the Fermi level"}, "structure": {"cell": {"a": 10.967, "b": 3.273, "c": 5.547, "beta": 104.03}, "sites": [["Zr", "4i", 0.3804, 0, 0.1378], ["Nb", "4i", 0.1404, 0, 0.3539], ["C", "2a", 0, 0, 0], ["C", "4i", 0.2509, 0, 0.7458]], "relaxed_in": "r²SCAN", "starting_structure": "a calculated one from the Open Quantum Materials Database"}, "ground_state": {"method": "r²SCAN", "program": "dft", "energy_above_hull_meV_per_atom": 0, "magnetic_order": "none"}, "notes_on_the_results": {"notes": ["The same calculation in plain r²SCAN gives 203.61 eV. Part of that difference is the core's own, and alike in all of the element's crystals."]}, "run_times": {"this_property": ["HSE06 single point (7 atoms, 270 k-points): 17 s on 16 vCPUs (AMD EPYC).", "HSE06 ΔSCF core-level binding energy from a ground state and a spin-polarised core-hole run (42 atoms, 45 k-points): 28 min on 32 vCPUs (Intel Xeon).", "r²SCAN single point (7 atoms, 270 k-points): 8 s on 4 vCPUs (AMD EPYC).", "r²SCAN ΔSCF core-level binding energy from a ground state and a spin-polarised core-hole run (42 atoms, 45 k-points): 67 s on 16 vCPUs (AMD EPYC).", "Together these used 15 vCPU-hours."]}}